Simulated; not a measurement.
{"formula": "MgMnRh4Ga2", "space_group": "P4/mmm", "property": "plasma frequency and Fermi velocity", "method": {"name": "r²SCAN", "program": "The DFT code and BoltzTraP2 26.3.1", "known_error": "In our tests on 28 metals, its plasma frequencies missed the measured ones by 13% in the median and were mostly too high, most of all in the magnets Fe and FeSn, at 1.7 and 2.6 times the measured."}, "notes": ["BoltzTraP2 interpolated the bands from 432 irreducible k-points. The sums over the Fermi surface are at 300 K, without spin–orbit coupling, averaged over magnetic domains. The plasma frequency is Drude's, unscreened. All electrons are taken to have one mean free path λ, which isn't calculated. Correlations that make electrons heavier are left out.", "These are the figures of the magnetic order that is given, and can change much with that order.", "The remaining notes are on the crystal's structure and ground state.", "r²SCAN can give a metal moments that are too large, or that the real one lacks, and can choose the wrong order."], "structure": {"cell": {"a": 4.267, "c": 6.04}, "sites": [["Mg", "1a", 0, 0, 0], ["Mn", "1d", 0.5, 0.5, 0.5], ["Rh", "4i", 0, 0.5, 0.2538], ["Ga", "1b", 0, 0, 0.5], ["Ga", "1c", 0.5, 0.5, 0]], "relaxed_in": "r²SCAN", "starting_structure": "a calculated one from the Open Quantum Materials Database"}, "values": {"plasma_frequency_eV": 3.98, "rms_fermi_velocity_1e5_m_per_s": 4.58, "resistivity_times_mean_free_path_1e-16_ohm_m2": 15.1, "lowest_plasma_frequency_eV": 3.72, "highest_plasma_frequency_eV": 4.1, "resistivity_times_mean_free_path_along_best_axis_1e-16_ohm_m2": 14.3, "resistivity_times_mean_free_path_along_worst_axis_1e-16_ohm_m2": 16.8}, "ground_state": {"method": "r²SCAN", "program": "dft", "energy_above_hull_meV_per_atom": 0, "magnetic_order": "antiferromagnetic"}, "notes_on_the_results": {"notes": ["The plasma frequency is 4.10 eV in the ab plane and 3.72 along c, with a root mean square of 3.98. On their own k-mesh, these sums have 0.40 states per eV and atom at the Fermi level.", "The resistivity times λ is 14.3 × 10⁻¹⁶ Ω m² in the ab plane and 16.8 along c, with a harmonic mean of 15.1."]}, "run_times": {"this_property": ["r²SCAN single point with band energies, 6 runs (16 atoms, 384 k-points, spin-polarised): from 32 s (bands at 64 k-points) to 78 s (bands at 320 k-points) on 16 vCPUs (AMD EPYC), summing to 5.6 min.", "BoltzTraP2, band interpolation and Boltzmann transport, 3 runs (16 atoms, 16 bands): from 8 s (64 irreducible k-points) to 8 s (432 irreducible k-points) on 4 vCPUs (Intel Xeon), summing to 24 s.", "Together these used 91 vCPU-minutes."]}}